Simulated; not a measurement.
{"formula": "CdInF3", "space_group": "C2/m", "property": "effective masses", "method": {"name": "r²SCAN+rVV10 without spin–orbit coupling or phonons, as the bare bands' conductivity masses, averaged over each edge's carriers at 300 K", "program": "The DFT code and BoltzTraP2 26.3.1", "known_error": "In our tests against HSE06 with spin–orbit coupling, r²SCAN's mean masses were 8% off for the electrons of 12 semiconductors and 13% off for the holes of nine, which were mostly too light."}, "notes": ["The layers lie in the ab plane.", "A carrier's mass is the harmonic mean over directions.", "The distance to the next band is the least at one k-point, among the states within 0.1 eV of the edge.", "Coordinates of k are in the reciprocal axes of the conventional cell."], "caution": "The crystal's structure or ground state is in some doubt; see the notes after the results.", "structure": {"cell": {"a": 13.164, "b": 3.582, "c": 7.438, "beta": 111.46}, "sites": [["Cd", "4i", 0.1238, 0, 0.4272], ["In", "4i", 0.368, 0, 0.0901], ["F", "4i", 0.067, 0, 0.6817], ["F", "4i", 0.2861, 0, 0.3864], ["F", "4i", 0.4363, 0, 0.7693]], "relaxed_in": "r²SCAN+rVV10", "starting_structure": "a calculated one from the Alexandria database"}, "values": {"electron_mass_mₑ": 0.57, "electron_masses_by_direction_mₑ": {"at 19° from c": 0.42, "along b": 0.56, "at 19° from the normal to the bc plane": 0.91}, "electron_mass_within_layers_mₑ": 0.58, "electron_density_of_states_mass_mₑ": 0.88, "effective_density_of_conduction_states_at_300_K_per_cm3": 2.1e+19, "conduction_bottom_at": "near k = (0.2, 0, −0.47)", "distance_to_the_next_conduction_band_eV": 1.27, "hole_mass_mₑ": 0.82, "hole_masses_by_direction_mₑ": {"along b": 0.44, "at 4° from a": 0.81, "at 4° from the normal to the ab plane": 6.7}, "hole_mass_within_layers_mₑ": 0.57, "hole_density_of_states_mass_mₑ": 2.0, "effective_density_of_valence_states_at_300_K_per_cm3": 7e+19, "valence_top_at": "near k = (0, 0.32, 0)", "distance_to_the_next_valence_band_eV": 2.06}, "ground_state": {"method": "r²SCAN+rVV10", "program": "dft", "energy_above_hull_meV_per_atom": 56, "magnetic_order": "none"}, "notes_on_the_results": {"notes": ["The remaining notes are on the crystal's structure and ground state.", "At its size, the gap in r²SCAN+rVV10 is typically 20 to 40% too narrow, by our tests, and can be under half the real one."]}, "run_times": {"this_property": ["r²SCAN+rVV10 single point with band energies, 5 runs (10 atoms, 144 k-points): from 11 s (bands at 292 k-points) to 19 s (bands at 259 k-points) on 16 vCPUs (Intel Xeon), summing to 70 s.", "r²SCAN+rVV10 single point with band energies (10 atoms, 144 k-points, bands at 1 k-point): 9 s on 4 vCPUs (Intel Xeon).", "BoltzTraP2, band interpolation and Boltzmann transport (10 atoms, 2 bands, 623 irreducible k-points): 9 s on 4 vCPUs (Intel Xeon).", "Together these used 20 vCPU-minutes."]}}